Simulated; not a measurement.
{"formula": "TiVO4", "space_group": "C2", "property": "effective masses", "method": {"name": "r²SCAN+U without spin–orbit coupling or phonons, as the bare bands' conductivity masses, averaged over each edge's carriers at 300 K", "program": "The DFT code and BoltzTraP2 26.3.1", "known_error": "We have no test on magnets, whose masses depend strongly on the functional and the U."}, "notes": ["A carrier's mass is the harmonic mean over directions.", "The distance to the next band is the least at one k-point, among the states within 0.1 eV of the edge.", "A density-of-states mass is that of one band with both spins which would hold as many carriers.", "The moments are held in their order, which a real crystal may have lost at 300 K. Another order, even of nearly the same energy, can halve or double a heavy mass.", "These masses can depend strongly on the U, and with the same U two codes differed by a quarter in one of our tests. Real carriers in such a crystal may hop as small polarons, which are left out.", "Coordinates of k are in the reciprocal axes of the conventional cell.", "The remaining notes are on the crystal's structure and ground state.", "r²SCAN+U can choose the wrong magnetic order, or give one to a crystal that really has none.", "A U can give moments to a compound with one d electron that really has none, as it does the metal SrVO₃, and VO₂, whose ions really pair.", "With a U, an order of the d orbitals can distort a crystal far more than it really does."], "caution": "Some of these results are doubtful; see the notes after them.", "values": {"electron_mass_mₑ": 2.1, "electron_masses_by_direction_mₑ": {"along c": 1.4, "along b": 1.7, "normal to the bc plane": 7.4}, "electron_density_of_states_mass_mₑ": 1.4, "effective_density_of_conduction_states_at_300_K_per_cm3": 4.1e+19, "conduction_bottom_at": "zone-boundary point k = (1, 0, 0)", "distance_to_the_next_conduction_band_of_its_spin_eV": 0.05, "distance_to_the_conduction_bottom_of_the_other_spin_eV": 0.59, "hole_mass_mₑ": 2.2, "hole_masses_by_direction_mₑ": {"at 2° from c": 1.5, "along b": 2.1, "at 2° from the normal to the bc plane": 4.7}, "hole_density_of_states_mass_mₑ": 1.4, "effective_density_of_valence_states_at_300_K_per_cm3": 4.3e+19, "valence_top_at": "zone-boundary point k = (1, 0, 0)", "distance_to_the_next_valence_band_of_its_spin_eV": 0.02, "distance_to_the_valence_top_of_the_other_spin_eV": 1.56}, "structure": {"cell": {"a": 19.88, "b": 5.304, "c": 5.309, "beta": 105.24}, "sites": [["Ti", "2a", 0, 0, 0], ["Ti", "2b", 0, 0.4796, 0.5], ["Ti", "4c", 0.2475, 0.9803, 0.7579], ["V", "4c", 0.1223, 0.7287, 0.8914], ["V", "4c", 0.1274, 0.2326, 0.3908], ["O", "4c", 0.0189, 0.2368, 0.2711], ["O", "4c", 0.025, 0.7366, 0.7749], ["O", "4c", 0.1044, 0.9925, 0.1141], ["O", "4c", 0.1055, 0.4795, 0.5921], ["O", "4c", 0.1436, 0.4891, 0.1314], ["O", "4c", 0.1459, 0.9757, 0.6539], ["O", "4c", 0.225, 0.2316, 0.47], ["O", "4c", 0.2305, 0.7376, 0.9892]], "relaxed_in": "r²SCAN+U (U = 1.4 eV on Ti and 1 eV on V)", "starting_structure": "a calculated one from the Materials Project"}, "ground_state": {"method": "r²SCAN+U", "program": "dft", "energy_above_hull_meV_per_atom": 27, "magnetic_order": "ferromagnetic", "kind_of_order_is_decided_in_this_method": false}, "notes_on_the_results": {"notes": ["The gap of these bands, 0.53 eV, is well under HSE06's, 1.96, but HSE06 can overstate the gaps of such compounds, so either may be the nearer.", "The real crystal may be a metal, without these band edges.", "The remaining notes are on the crystal's structure and ground state.", "The crystal's relaxation began in space group I-42d with 24 atoms in the primitive cell, and didn't keep that symmetry.", "Another structure of this formula, one from Alexandria in space group C2/m, lies 22 meV per atom below the crystal.", "The magnetic order is undecided, since the lowest states are too close to rank with confidence.", "The gap depends on the order: in r²SCAN+U and on the same k-points, another state, with opposed spins and no net moment, has a gap that is 0.11 eV wider."]}, "run_times": {"this_property": ["r²SCAN+U single point with band energies, 5 runs (24 atoms, 144 k-points, spin-polarised): from 31 s (bands at 73 k-points) to 3.1 min (bands at 320 k-points) on 16 vCPUs, summing to 9.4 min.", "BoltzTraP2, band interpolation and Boltzmann transport (24 atoms, 6 bands, 284 irreducible k-points): 6 s on 4 vCPUs (AMD EPYC).", "Together these used 2.5 vCPU-hours."]}}